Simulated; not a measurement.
{"step": "MoCl4* → MoCl3* + Cl*", "face": "tetragonal MoSi₂(110)", "about": "Part of a network of reactions for the thermal atomic layer deposition of MoSi2 on itself. The slab was cut from the crystal at rev-vdW-DF2's lattice (a = 3.215, c = 7.867 Å), and is 6.8 Å thick, with its lowest 50% of atoms held and Mo and Si outermost. In rev-vdW-DF2 its surface energy is 8% above that of the lowest face that was tried, (112), at chemical potentials midway between those of the film's equilibria with its two neighbouring solids. In rev-vdW-DF2's tests of this slab with Cl, CO and an adatom, a finer k-mesh than the energies' moved an energy of adsorption by up to 0.005 eV (0.2%), a wider cell (where the site was the same) by 0.007 eV (0.3%), and more held layers by 0.04 eV (2.1%), where the percentages are of those energies' mean size. The film is taken to be this form of the crystal, though it may grow in another, or be amorphous.", "method": "Plane-wave PAW DFT in our DFT code. rev-vdW-DF2 made the structures and vibrations, from starts that learned potentials proposed, and r²SCAN+rVV10, optB88-vdW and RPBE are single points on those structures. optB88-vdW is close kin to rev-vdW-DF2, so their agreement shows little, and RPBE has no dispersion, so it binds large fragments too weakly. A star marks what is adsorbed. Each fragment is alone in its cell on a clean face, where a film that grows is crowded and rough. Energies are electronic, with no zero-point energy unless they say so. The slab is Mo28Si56, with its lowest 42 atoms held, in a cell of 1.25 nm² by 25 Å, with a dipole correction. Its k-mesh is 2×2 shifted for structures and 3×3 for energies, which are extrapolated from a Gaussian smearing of 0.2 eV. Each energy had a search for lower electronic states. rev-vdW-DF2's also tested for a magnet, and the other methods have spin only where it found one. Wavenumbers are with the slab held still, so by the reduced mass the stretch of a bond to one of its atoms is too low, by up to about half where that atom is much the lighter. Reactants and products are each at their lowest found, and apart, from runs that aren't among those timed here. For a metal complex that any cycle doses, a whole silane, H2, O2, O3 and N2O, that is only among the forms in which it lands from the gas. Free molecules and solids were relaxed in rev-vdW-DF2 too, in cells and meshes of their own, and each method has one cutoff for them and the slab. Atoms count as bonded within 1.22 times the sum of their covalent radii plus 0.1 Å, and hollows of different stacking aren't told apart.", "search": "The learned potential PET-MAD began 18 scans and 40 guesses with the bonds half made, and refined the lowest, which it also tried at 24 other places. Another learned potential climbed from 32 copies of the lowest tops. DFT tried 2 of the lowest paths, and a lower one may exist. Moves between sites and conformers are taken to be faster than the step. One calculator jumped between all these structures, which is the likely cause of any warning on its trajectory's energy.", "known_errors": ["Against 15 barriers of small molecules on Ru, Rh, Ir and NiAl, derived from measurements (three are those of functionals that match molecular beams, one of them RPBE), the mean absolute error was 0.41 eV (46% of the mean size) in rev-vdW-DF2, 0.50 (55%) in r²SCAN+rVV10, 0.35 (39%) in optB88-vdW and 0.16 (18%) in RPBE. On average rev-vdW-DF2 put the 7 from the gas 0.56 eV (77%) too low, the 5 splittings on the surface 0.29 eV (31%) too low and the 3 recombinations 0.28 eV (22%) too high. In rev-vdW-DF2, 29 differences between them of over 0.2 eV (0.87 on average) were 58% off, and 86% had the right sign. So rev-vdW-DF2 missed our pass mark (0.2 eV and 25%, with differences under 50% off and 85% right in sign). RPBE met it. Trends between faces are barely tested. No measured case had a halogen, a precursor or a large ligand, or was on Mo or a silicide.", "In all 26 whole reactions that were checked against tabulated enthalpies (of metal halides, carbonyls and RuO₄), all four methods put the way from the gaseous precursor to the film too far uphill, by a mean 1.6 to 1.9 eV a molecule (47% to 57% of the mean size). Their spread doesn't show this error, and how it's shared among the steps is unknown.", "A random 162 steps were searched again on PET-MAD alone, about three times as hard and from another seed. In rev-vdW-DF2 its top was over 0.1 eV lower (about 14% of a typical barrier) in 24, and that much higher in 11. Only 10 of the lower ones were converged saddles that lead to the products, and those were at most 0.5 eV lower.", "As a test of the program alone, VASP made r²SCAN+rVV10 single points on the same structures for 1099 steps of smaller fragments without spin. Its barriers differed from our DFT code's by a mean 0.004 eV (0.6% of their mean size), and by at most 0.03."], "outcome": "The top is a saddle that was converged on DFT's forces, with a negative curvature along its mode. DFT relaxations from its two sides gave the structures before and after it. Those could stop at 0.05 eV/Å, so either may be a shelf and no true minimum.", "top_above_the_reactants_eV": {"rev-vdW-DF2": 0.67, "r²SCAN+rVV10": 0.59, "optB88-vdW": 0.63, "RPBE": 0.57, "range": "0.10 eV, 16% of their mean size (0.08 eV without RPBE)"}, "top_above_the_free_molecule_eV": {"rev-vdW-DF2": -4.41, "r²SCAN+rVV10": -4.49, "optB88-vdW": -4.36, "RPBE": -2.51, "range": "1.98 eV, 50% of their mean size (0.13 eV without RPBE)", "signs": "agree"}, "reaction_energy_eV": {"rev-vdW-DF2": 0.39, "r²SCAN+rVV10": 0.32, "optB88-vdW": 0.33, "RPBE": 0.2, "range": "0.19 eV, 61% of their mean size (0.07 eV without RPBE)", "signs": "agree"}, "rates": {"about": "By transition-state theory, at kT/h over the highest in free energy of the top and the two sides, with no tunnelling, diffusion or count of equivalent paths. Where two fragments meet, a constant is per site, and is to be multiplied by both coverages. The adsorbate's atoms vibrate harmonically on a rigid slab, with imaginary modes and those under 50 cm⁻¹ raised to that, which understates the entropy of what is loosely bound.", "°C": [200, 300, 400], "forward": {"rev-vdW-DF2_zero_point_change_to_the_top_eV": -0.02, "rev-vdW-DF2_prefactor_over_the_top_at_300_°C_per_s": "1.2e+13", "log10_rate_constant_per_s": {"rev-vdW-DF2": [6.2, 7.4, 8.3], "r²SCAN+rVV10": [7.0, 8.1, 8.8], "optB88-vdW": [6.6, 7.8, 8.6], "RPBE": [7.2, 8.3, 9.0], "range": [1.0, 0.9, 0.7], "range_without_RPBE": [0.8, 0.7, 0.5]}}, "backward": {"rev-vdW-DF2_zero_point_change_to_the_top_eV": -0.01, "rev-vdW-DF2_prefactor_over_the_top_at_300_°C_per_s": "1.6e+12", "log10_rate_constant_per_s": {"rev-vdW-DF2": [9.2, 9.8, 10.1], "r²SCAN+rVV10": [9.4, 9.9, 10.2], "optB88-vdW": [9.1, 9.6, 10.0], "RPBE": [8.2, 8.9, 9.4], "range": [1.2, 1.0, 0.8], "range_without_RPBE": [0.3, 0.3, 0.2]}}, "from_the_gas": {"about": "Of an ideal gas that is trapped at every collision, and then either leaves or takes this step, on 15 sites a nm².", "collisions_per_site_and_s_at_10_Pa": [5200.0, 4800.0, 4400.0], "log10_chance_per_collision": {"rev-vdW-DF2": [0.0, 0.0, 0.0], "r²SCAN+rVV10": [0.0, 0.0, 0.0], "optB88-vdW": [0.0, 0.0, 0.0], "RPBE": [0.0, 0.0, 0.0], "range": [0.0, 0.0, 0.0], "range_without_RPBE": [0.0, 0.0, 0.0]}}}, "in_rev-vdW-DF2": {"apart": {"MoCl4*": "Mo to 2 Mo and 2 Si; Cl to 1 Mo (×4)", "MoCl3*": "Mo to 2 Mo and 2 Si; Cl to 1 Mo (×3)", "Cl*": "Cl to 1 Mo"}, "along_the_path": {"before": {"eV_against_the_top_on_the_structures_mesh": -0.39, "parting_Mo1–Cl4_Å": 2.5, "bonded": "Mo to 2 Mo and 2 Si; Cl to 1 Mo (×4)"}, "top": {"eV_against_the_top_on_the_structures_mesh": 0.0, "parting_Mo1–Cl4_Å": 3.41, "bonded": "Mo to 2 Mo and 2 Si; Cl to 1 Mo (×4)"}, "after": {"eV_against_the_top_on_the_structures_mesh": -0.09, "parting_Mo1–Cl4_Å": 4.35, "bonded": "Mo to 2 Mo and 2 Si; Cl to 1 Mo (×4)"}}, "at_the_top": {"bonds_to_the_slab_Å": {"Mo1–Si(s)": [2.4, 2.5], "Mo1–Mo(s)": [3.01, 3.02], "Cl2–Mo(s)": [2.52], "Cl3–Mo(s)": [2.51], "Cl4–Mo(s)": [2.51], "Cl5–Mo(s)": [2.71]}, "own_bonds_Å": {"Mo1–Cl2": 2.39, "Mo1–Cl3": 2.39, "Mo1–Cl5": 2.62}, "bader_charge_e": -1.38, "bader_charges_e": {"Mo1": 0.87, "Cl2": -0.56, "Cl3": -0.55, "Cl4": -0.58, "Cl5": -0.56}, "work_function_eV": {"clean": 4.45, "with_it": 5.04}, "d_band_centre_of_the_bonded_atoms_when_clean_eV": -0.11, "moment_of_the_cell_μB": 1.8, "largest_move_of_a_slab_atom_Å": 0.16, "wavenumbers_cm-1": "86i 63 70 78 84 105 107 120 171 192 197 201 223 289 328", "structure_Å": "Mo1 0.00 0.00 1.95; Cl2 -1.88 1.38 2.50; Cl3 1.68 -1.61 2.50; Cl4 -2.17 -2.60 2.36; Cl5 1.66 1.98 2.38; Si(s) -1.01 -1.21 0.01; Si(s) 0.76 0.97 -0.11; Mo(s) 1.61 -1.63 -0.01; Mo(s) -1.82 1.37 -0.02; Mo(s) -2.68 -3.12 -0.04; Mo(s) 2.45 2.85 -0.07"}}, "run_times": ["a search for a fragment's poses with the learned potential PET-MAD (89 atoms): 1,693 s on 16 vCPUs (Intel Xeon).", "a search for a step's saddles with the learned potential PET-MAD (89 atoms): 902 s on 16 vCPUs (AMD EPYC).", "rev-vdW-DF2 search for a saddle and its ends in our DFT code, with the learned potential PET-MAD choosing the steps (89 atoms): 1,374 s on 16 vCPUs (AMD EPYC).", "rev-vdW-DF2 relaxation of a slab in our DFT code (84 atoms): 23 s on 16 vCPUs (AMD EPYC).", "rev-vdW-DF2 single point on a slab in our DFT code, with a search for lower electronic states, 3 runs (84 to 89 atoms): 23 to 423 s each on 16 vCPUs (AMD EPYC, Intel Xeon).", "r²SCAN+rVV10 single point on a slab in our DFT code, with a search for lower electronic states, 2 runs (84 to 89 atoms): 89 to 261 s each on 16 vCPUs (AMD EPYC).", "optB88-vdW single point on a slab in our DFT code, with a search for lower electronic states, 2 runs (84 to 89 atoms): 34 to 270 s each on 16 vCPUs (AMD EPYC, Intel Xeon).", "RPBE single point on a slab in our DFT code, with a search for lower electronic states, 2 runs (84 to 89 atoms): 37 to 179 s each on 16 vCPUs (AMD EPYC).", "searches for saddles and their ends with a learned potential, and not DFT (89 atoms): 25 s on one shared H100.", "rev-vdW-DF2 force constants of an adsorbate by finite differences in our DFT code (89 atoms): 1,796 s on 16 vCPUs (Intel Xeon)."]}